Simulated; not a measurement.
{"formula": "BaLaCuTe2S", "space_group": "Cmcm", "property": "spin–orbit splittings at the band edges", "method": {"name": "r²SCAN with spin–orbit coupling", "program": "dft", "known_error": "In our tests on 11 semiconductors with no atom heavier than tellurium, r²SCAN's split-off energies were typically 5% under the measured ones (in Carrier and Wei, arXiv:cond-mat/0403409), while its gaps are usually too narrow, and its spin splittings have had only one test against measurement (Sakano et al., arXiv:1205.3005)."}, "notes": ["The bands, and so the gap, were made self-consistent with spin–orbit coupling, with no atom moved.", "The crystal has an inversion, which with time reversal keeps every level twofold, so no band's spins are split.", "Coordinates of k are in the reciprocal axes of the conventional cell.", "The remaining notes are on the crystal's structure and ground state.", "r²SCAN+rVV10 puts Cu's and Ag's filled d levels too high, so such a compound's gap is typically 0.6 to 1.1 eV too narrow, and can close.", "With spin–orbit coupling a gap in r²SCAN+rVV10 is usually too narrow, so it needn't be nearer the real one than the gap without."], "caution": "Some of these results are doubtful; see the notes after them.", "structure": {"cell": {"a": 4.382, "b": 14.683, "c": 10.999}, "sites": [["Ba", "4c", 0, 0.2811, 0.25], ["La", "4a", 0, 0, 0], ["Cu", "4c", 0, 0.5289, 0.25], ["Te", "8f", 0, 0.3527, 0.5702], ["S", "4c", 0, 0.9428, 0.25]], "relaxed_in": "r²SCAN+rVV10", "starting_structure": "a calculated one from the Open Quantum Materials Database"}, "values": {"r²SCAN_gap_without_the_coupling_eV": 0.98, "r²SCAN_gap_with_the_coupling_eV": 0.87, "valence_top_at": "Γ", "conduction_bottom_at": "zone-boundary point k = (0, 1, 0)", "valence_spin_splitting_meV": 0, "valence_spin_splitting_coefficient_α_eV_Å": 0, "conduction_spin_splitting_meV": 0, "conduction_spin_splitting_coefficient_α_eV_Å": 0}, "ground_state": {"method": "r²SCAN+rVV10", "program": "dft", "energy_above_hull_meV_per_atom": 43, "magnetic_order": "none"}, "notes_on_the_results": {"notes": ["Without the coupling, the valence edge at Γ has three levels within 149 meV. With it, the second pair of levels there lies 91 meV lower than the first, and the third 207 meV lower. The closest fit to one threefold level has a split-off energy of 121 meV. That doesn't count as a value, since without the coupling another level lies only 11 meV beyond them, and may be among those pairs.", "Without the coupling, the conduction edge isn't a threefold level that lies clear of the other bands, so it gets no split-off energy."]}, "run_times": {"this_property": ["r²SCAN single point, 2 runs (12 atoms): 18 s (48 k-points) and 20 s (120 k-points) on 4 vCPUs (AMD EPYC).", "r²SCAN single point with band energies (12 atoms, 80 k-points, bands at 71 k-points): 21 s on 16 vCPUs (AMD EPYC).", "r²SCAN single point with band energies, 2 runs (12 atoms, 80 k-points): 16 s (bands at 6 k-points) and 17 s (bands at 15 k-points) on 4 vCPUs (AMD EPYC).", "r²SCAN+SOC single point with band energies (12 atoms, 40 k-points, with a search for the band edges over many further k-points): 29 s on 16 vCPUs (AMD EPYC).", "Together these used 18 vCPU-minutes."]}}